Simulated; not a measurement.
{"material": "Bi(0001) on Zr-ended ZrB₂(0001) (aluminium diboride structure)", "family": "metal films on borides", "design": {"metal": "Bi(0001)", "substrate": "ZrB2(0001):Zr"}, "interface": "Bi(0001) on Zr-ended ZrB₂(0001) (aluminium diboride structure)", "metal_structure": "α-arsenic", "model": "A clean film on a clean face, at 0 K. It is strained to a common cell with at least six of its atoms to a layer, and never to a smaller one or a multiple of that, even where the two lattices match, so it usually meets the face at many different sites. The work of adhesion is the work to part them, or twice the metal's surface energy if that is less. The contact angle follows from it by the Young–Dupré equation.", "method": "r²SCAN+rVV10 with PAW at 450 eV, in the DFT code. The learned potential PET-MAD searched for the face's reconstruction and the film's placing, and DFT relaxed the lowest that it found, with the ceramic's lower half held and the film's outer layers rigid. There is no dipole correction. Each material's crystal and surface energy, and an insulator's band edges, were calculated once beforehand, and aren't among this design's timed runs.", "check_against_measurements": {"summary": "The work of adhesion was compared with published wetting, mostly read at second hand (Samsonov 1973, Passerone 2006 and 2007, and others). Nearly all is of liquid drops, whose works were divided by 0.78, the median ratio of the liquids' measured tensions to the calculated surface energies. On 18 pairs, changes were 1.21 J/m² off, against 1.36 for predicting none. All 18 were calculated to wet fully, though 13 were measured at over 90°, perhaps on oxidised faces. Each value is then twice the metal's surface energy, whatever the substrate. With one disputed pair, Cu on TiB₂, the method is no better than predicting no change. The height is unchecked. Those pairs are all on TiB₂, ZrB₂ and HfB₂, so the other borides are unchecked, as are films of Sb, Bi and compounds.", "properties": {"work of adhesion": {"bar": "missed, with an error in a change of 1.21 J/m² where at most 0.45 was allowed, and 55% of signs right where 80% were needed", "least_change_taken_as_resolved": "1.3 J/m²"}}}, "warnings": ["There is no spin–orbit coupling, which weakens the bonds of metallic bismuth, and lowers the conduction edge of a compound of lead or bismuth."], "caution": "Some of these results are doubtful; see the notes after them.", "work_of_adhesion_J_per_m2": 0.62, "work_to_part_J_per_m2": 1.68, "work_to_part_before_sides_relax_J_per_m2": 1.83, "work_to_part_by_PET_MAD_J_per_m2": 1.43, "given_back_as_sides_relax_J_per_m2": {"film": 0.12, "ceramic": 0.03}, "contact_angle_degrees": 0, "metal_surface_energy_J_per_m2": 0.31, "ceramic_surface_energy_mean_of_both_faces_J_per_m2": 4.35, "first_layer_above_highest_ceramic_atom_angstrom": 2.53, "first_layer_to_nearest_ceramic_atom": {"Bi–B": {"least_angstrom": 4.25, "mean_angstrom": 4.41, "film_atoms": 7, "film_atoms_near_the_least": 7, "near_means_within_angstrom": 0.35}, "Bi–Zr": {"least_angstrom": 2.87, "mean_angstrom": 2.96, "film_atoms": 7, "film_atoms_near_the_least": 7, "near_means_within_angstrom": 0.35}}, "in_the_top_angstrom_of_a_cell_of_the_bare_face": "1 Zr", "area_angstrom2": 112.7, "film_principal_strains": [-0.0462, -0.0462], "angle_as_laid_between_film_shortest_in_plane_bond_and_face_shortest_repeat_degrees": 5.2, "k_mesh": [3, 3, 1], "crystals": ["Bi is indexed in R-3m, with a = 4.521 Å, c = 12.034 Å, as DFT relaxed it. It started from the Crystallography Open Database's entry 9009658, which PET-MAD relaxed first."], "structure_relaxed_by_PET_MAD": {"cell_angstrom": [[-7.91, -8.22, 0.0], [3.164, -10.96, 0.0], [0.0, 0.0, 32.435]], "elements": ["B", "B", "B", "B", "B", "B", "B", "B", "B", "B", "B", "B", "B", "B", "B", "B", "B", "B", "B", "B", "B", "B", "B", "B", "B", "B", "Zr", "Zr", "Zr", "Zr", "Zr", "Zr", "Zr", "Zr", "Zr", "Zr", "Zr", "Zr", "Zr", "B", "B", "B", "B", "B", "B", "B", "B", "B", "B", "B", "B", "B", "B", "B", "B", "B", "B", "B", "B", "B", "B", "B", "B", "B", "B", "Zr", "Zr", "Zr", "Zr", "Zr", "Zr", "Zr", "Zr", "Zr", "Zr", "Zr", "Zr", "Zr", "B", "B", "B", "B", "B", "B", "B", "B", "B", "B", "B", "B", "B", "B", "B", "B", "B", "B", "B", "B", "B", "B", "B", "B", "B", "B", "Zr", "Zr", "Zr", "Zr", "Zr", "Zr", "Zr", "Zr", "Zr", "Zr", "Zr", "Zr", "Zr", "Bi", "Bi", "Bi", "Bi", "Bi", "Bi", "Bi", "Bi", "Bi", "Bi", "Bi", "Bi", "Bi", "Bi", "Bi", "Bi", "Bi", "Bi", "Bi", "Bi", "Bi", "Bi", "Bi", "Bi", "Bi", "Bi", "Bi", "Bi", "Bi", "Bi", "Bi", "Bi", "Bi", "Bi", "Bi", "Bi", "Bi", "Bi", "Bi", "Bi", "Bi", "Bi"], "positions_angstrom": [[-3.163, -14.614, 5.5], [-4.745, -11.874, 5.5], [-6.327, -9.134, 5.5], [-1.581, -11.874, 5.5], [-3.163, -9.134, 5.5], [-4.745, -6.394, 5.5], [0.001, -9.134, 5.5], [-1.581, -6.394, 5.5], [-3.163, -3.653, 5.5], [1.583, -6.394, 5.5], [0.001, -3.653, 5.5], [1.583, -11.874, 5.5], [-4.745, -17.354, 5.5], [-1.583, -15.526, 5.5], [-3.165, -12.786, 5.5], [-4.746, -10.046, 5.5], [-0.001, -12.786, 5.5], [-1.583, -10.046, 5.5], [-3.165, -7.306, 5.5], [1.581, -10.046, 5.5], [-0.001, -7.306, 5.5], [-1.583, -4.566, 5.5], [-4.746, -15.526, 5.5], [-6.328, -12.786, 5.5], [-0.001, -1.826, 5.5], [-6.328, -7.306, 5.5], [-3.164, -16.44, 7.142], [-4.746, -13.7, 7.142], [-6.328, -10.96, 7.142], [-1.582, -13.7, 7.142], [-3.164, -10.96, 7.142], [-4.746, -8.22, 7.142], [0.0, -10.96, 7.142], [-1.582, -8.22, 7.142], [-3.164, -5.48, 7.142], [1.582, -8.22, 7.142], [0.0, -5.48, 7.142], [-1.582, -2.74, 7.142], [-7.91, -8.22, 7.142], [-3.164, -14.614, 8.954], [-4.746, -11.874, 8.954], [-6.328, -9.134, 8.954], [-1.582, -11.874, 8.954], [-3.164, -9.134, 8.954], [-4.746, -6.394, 8.954], [0.0, -9.134, 8.954], [-1.582, -6.394, 8.954], [-3.164, -3.653, 8.954], [1.582, -6.394, 8.954], [0.0, -3.653, 8.954], [1.582, -11.874, 8.954], [-4.746, -17.354, 8.954], [-1.582, -15.527, 8.954], [-3.164, -12.787, 8.954], [-4.746, -10.047, 8.954], [0.0, -12.787, 8.954], [-1.582, -10.047, 8.954], [-3.164, -7.307, 8.954], [1.582, -10.047, 8.954], [0.0, -7.307, 8.954], [-1.582, -4.567, 8.954], [-4.746, -15.527, 8.954], [-6.328, -12.787, 8.954], [0.0, -1.827, 8.954], [-6.328, -7.307, 8.954], [-3.166, -16.435, 10.738], [-4.749, -13.702, 10.736], [-6.338, -10.96, 10.734], [-1.58, -13.704, 10.737], [-3.167, -10.965, 10.723], [-4.752, -8.214, 10.725], [0.007, -10.966, 10.731], [-1.576, -8.216, 10.723], [-3.162, -5.469, 10.734], [1.588, -8.218, 10.734], [0.003, -5.473, 10.738], [-1.581, -2.739, 10.748], [-0.004, 0.001, 10.739], [-3.167, -14.613, 12.517], [-4.754, -11.872, 12.495], [-6.332, -9.125, 12.5], [-1.586, -11.879, 12.488], [-3.164, -9.131, 12.455], [-4.743, -6.384, 12.497], [0.006, -9.137, 12.487], [-1.574, -6.39, 12.495], [-3.16, -3.653, 12.532], [1.584, -6.393, 12.518], [-0.0, -3.648, 12.535], [1.58, -11.876, 12.53], [-4.745, -17.35, 12.519], [-1.579, -15.524, 12.519], [-3.17, -12.788, 12.498], [-4.75, -10.041, 12.473], [0.001, -12.791, 12.521], [-1.581, -10.05, 12.465], [-3.158, -7.3, 12.472], [1.583, -10.049, 12.514], [0.008, -7.307, 12.497], [-1.576, -4.562, 12.527], [-4.746, -15.525, 12.524], [-6.33, -12.781, 12.519], [-0.003, -1.822, 12.529], [-6.327, -7.297, 12.506], [-3.149, -16.438, 14.231], [-4.75, -13.683, 14.227], [-6.304, -10.931, 14.214], [-1.596, -13.688, 14.22], [-3.165, -10.949, 14.147], [-4.73, -8.217, 14.158], [-0.028, -10.954, 14.194], [-1.585, -8.228, 14.144], [-3.149, -5.507, 14.21], [1.573, -8.231, 14.222], [0.004, -5.496, 14.229], [-1.582, -2.736, 14.291], [3.175, -10.948, 14.232], [-4.857, -15.485, 16.839], [-6.622, -19.443, 16.86], [-4.234, -22.975, 16.836], [-8.473, -23.259, 16.847], [-6.016, -26.788, 16.949], [-10.364, -27.318, 16.923], [-10.902, -19.814, 16.962], [-3.996, -25.416, 18.713], [-8.88, -18.356, 18.802], [-6.43, -21.89, 18.732], [-10.723, -22.265, 18.711], [-8.308, -25.745, 18.71], [-4.632, -18.0, 18.676], [-10.088, -29.799, 18.755], [-5.1, -13.022, 21.311], [-6.908, -16.936, 21.311], [-4.422, -20.459, 21.311], [-8.716, -20.85, 21.311], [-6.23, -24.373, 21.311], [-10.524, -24.765, 21.311], [-8.038, -28.288, 21.311], [-4.874, -15.501, 22.924], [-6.682, -19.415, 22.924], [-4.196, -22.938, 22.924], [-8.49, -23.33, 22.924], [-6.004, -26.852, 22.924], [-10.298, -27.244, 22.924], [-10.976, -19.807, 22.924], [-3.97, -25.417, 25.322], [-8.942, -18.371, 25.322], [-6.456, -21.894, 25.322], [-10.75, -22.286, 25.322], [-8.264, -25.809, 25.322], [-4.648, -17.98, 25.322], [-10.072, -29.723, 25.322], [-5.1, -13.022, 26.935], [-6.908, -16.936, 26.935], [-4.422, -20.459, 26.935], [-8.716, -20.85, 26.935], [-6.23, -24.373, 26.935], [-10.524, -24.765, 26.935], [-8.038, -28.288, 26.935]]}, "structure_relaxed_by_DFT": {"cell_angstrom": [[-7.91, -8.22, 0.0], [3.164, -10.96, 0.0], [0.0, 0.0, 32.435]], "elements": ["B", "B", "B", "B", "B", "B", "B", "B", "B", "B", "B", "B", "B", "B", "B", "B", "B", "B", "B", "B", "B", "B", "B", "B", "B", "B", "Zr", "Zr", "Zr", "Zr", "Zr", "Zr", "Zr", "Zr", "Zr", "Zr", "Zr", "Zr", "Zr", "B", "B", "B", "B", "B", "B", "B", "B", "B", "B", "B", "B", "B", "B", "B", "B", "B", "B", "B", "B", "B", "B", "B", "B", "B", "B", "Zr", "Zr", "Zr", "Zr", "Zr", "Zr", "Zr", "Zr", "Zr", "Zr", "Zr", "Zr", "Zr", "B", "B", "B", "B", "B", "B", "B", "B", "B", "B", "B", "B", "B", "B", "B", "B", "B", "B", "B", "B", "B", "B", "B", "B", "B", "B", "Zr", "Zr", "Zr", "Zr", "Zr", "Zr", "Zr", "Zr", "Zr", "Zr", "Zr", "Zr", "Zr", "Bi", "Bi", "Bi", "Bi", "Bi", "Bi", "Bi", "Bi", "Bi", "Bi", "Bi", "Bi", "Bi", "Bi", "Bi", "Bi", "Bi", "Bi", "Bi", "Bi", "Bi", "Bi", "Bi", "Bi", "Bi", "Bi", "Bi", "Bi", "Bi", "Bi", "Bi", "Bi", "Bi", "Bi", "Bi", "Bi", "Bi", "Bi", "Bi", "Bi", "Bi", "Bi"], "positions_angstrom": [[-3.163, -14.614, 5.5], [-4.745, -11.874, 5.5], [-6.327, -9.134, 5.5], [-1.581, -11.874, 5.5], [-3.163, -9.134, 5.5], [-4.745, -6.394, 5.5], [0.001, -9.134, 5.5], [-1.581, -6.394, 5.5], [-3.163, -3.653, 5.5], [1.583, -6.394, 5.5], [0.001, -3.653, 5.5], [1.583, -11.874, 5.5], [-4.745, -17.354, 5.5], [-1.583, -15.526, 5.5], [-3.165, -12.786, 5.5], [-4.746, -10.046, 5.5], [-0.001, -12.786, 5.5], [-1.583, -10.046, 5.5], [-3.165, -7.306, 5.5], [1.581, -10.046, 5.5], [-0.001, -7.306, 5.5], [-1.583, -4.566, 5.5], [-4.746, -15.526, 5.5], [-6.328, -12.786, 5.5], [-0.001, -1.826, 5.5], [-6.328, -7.306, 5.5], [-3.164, -16.44, 7.142], [-4.746, -13.7, 7.142], [-6.328, -10.96, 7.142], [-1.582, -13.7, 7.142], [-3.164, -10.96, 7.142], [-4.746, -8.22, 7.142], [0.0, -10.96, 7.142], [-1.582, -8.22, 7.142], [-3.164, -5.48, 7.142], [1.582, -8.22, 7.142], [0.0, -5.48, 7.142], [-1.582, -2.74, 7.142], [-7.91, -8.22, 7.142], [-3.164, -14.614, 8.954], [-4.746, -11.874, 8.954], [-6.328, -9.134, 8.954], [-1.582, -11.874, 8.954], [-3.164, -9.134, 8.954], [-4.746, -6.394, 8.954], [0.0, -9.134, 8.954], [-1.582, -6.394, 8.954], [-3.164, -3.653, 8.954], [1.582, -6.394, 8.954], [0.0, -3.653, 8.954], [1.582, -11.874, 8.954], [-4.746, -17.354, 8.954], [-1.582, -15.527, 8.954], [-3.164, -12.787, 8.954], [-4.746, -10.047, 8.954], [0.0, -12.787, 8.954], [-1.582, -10.047, 8.954], [-3.164, -7.307, 8.954], [1.582, -10.047, 8.954], [0.0, -7.307, 8.954], [-1.582, -4.567, 8.954], [-4.746, -15.527, 8.954], [-6.328, -12.787, 8.954], [0.0, -1.827, 8.954], [-6.328, -7.307, 8.954], [-3.167, -16.438, 10.745], [-4.749, -13.706, 10.743], [-6.337, -10.963, 10.739], [-1.579, -13.706, 10.742], [-3.166, -10.968, 10.72], [-4.753, -8.215, 10.724], [0.007, -10.967, 10.735], [-1.576, -8.217, 10.72], [-3.163, -5.472, 10.739], [1.588, -8.22, 10.743], [0.001, -5.476, 10.744], [-1.582, -2.741, 10.752], [-0.004, -0.001, 10.745], [-3.164, -14.615, 12.526], [-4.756, -11.875, 12.494], [-6.337, -9.133, 12.5], [-1.581, -11.882, 12.489], [-3.165, -9.133, 12.452], [-4.744, -6.386, 12.501], [0.005, -9.14, 12.491], [-1.577, -6.387, 12.496], [-3.159, -3.652, 12.536], [1.581, -6.393, 12.525], [-0.006, -3.651, 12.539], [1.583, -11.882, 12.535], [-4.746, -17.356, 12.529], [-1.58, -15.524, 12.525], [-3.168, -12.794, 12.498], [-4.754, -10.047, 12.471], [0.003, -12.795, 12.531], [-1.579, -10.053, 12.462], [-3.161, -7.3, 12.471], [1.585, -10.055, 12.52], [0.006, -7.305, 12.502], [-1.58, -4.562, 12.537], [-4.746, -15.528, 12.533], [-6.335, -12.786, 12.523], [-0.006, -1.828, 12.538], [-6.333, -7.302, 12.51], [-3.149, -16.445, 14.236], [-4.749, -13.681, 14.224], [-6.31, -10.944, 14.219], [-1.596, -13.683, 14.232], [-3.166, -10.947, 14.119], [-4.728, -8.227, 14.13], [-0.026, -10.956, 14.194], [-1.594, -8.232, 14.123], [-3.156, -5.505, 14.218], [1.563, -8.236, 14.222], [-0.006, -5.498, 14.244], [-1.584, -2.742, 14.32], [3.178, -10.959, 14.249], [-4.865, -15.496, 16.778], [-6.607, -19.485, 16.82], [-4.264, -22.947, 16.808], [-8.447, -23.234, 16.809], [-5.973, -26.819, 16.909], [-10.302, -27.234, 16.878], [-11.002, -19.816, 16.916], [-3.985, -25.393, 18.682], [-8.884, -18.437, 18.735], [-6.427, -21.893, 18.781], [-10.74, -22.267, 18.653], [-8.218, -25.696, 18.728], [-4.623, -18.0, 18.632], [-10.169, -29.733, 18.757], [-5.098, -13.021, 21.246], [-6.906, -16.936, 21.246], [-4.42, -20.459, 21.246], [-8.714, -20.85, 21.246], [-6.228, -24.373, 21.246], [-10.522, -24.764, 21.246], [-8.036, -28.287, 21.246], [-4.872, -15.5, 22.859], [-6.68, -19.415, 22.859], [-4.194, -22.938, 22.859], [-8.488, -23.329, 22.859], [-6.002, -26.852, 22.859], [-10.296, -27.244, 22.859], [-10.974, -19.806, 22.859], [-3.968, -25.417, 25.258], [-8.94, -18.371, 25.258], [-6.454, -21.894, 25.258], [-10.748, -22.285, 25.258], [-8.262, -25.808, 25.258], [-4.646, -17.98, 25.258], [-10.07, -29.723, 25.258], [-5.098, -13.021, 26.87], [-6.906, -16.936, 26.87], [-4.42, -20.459, 26.87], [-8.714, -20.85, 26.87], [-6.228, -24.373, 26.87], [-10.522, -24.764, 26.87], [-8.036, -28.287, 26.87]]}, "work_of_adhesion_is_capped": "The calculated work to part is larger than the metal's own work of cohesion, so the work of adhesion is the latter. The work to part is the interface's, and a margin of under about 0.1 J/m² doesn't settle which would break first.", "notes_on_the_results": {"known_limit": "The work to part is the strained film's, while the metal's surface energy is the unstrained one. The contact angle, the cap on the work of adhesion and any interface energy therefore mix the two, and may be biased where the strain changes the film's area by over 5%, as it does in this cell. The size of that bias wasn't calculated. "}, "run_times": ["search of a film's placings with PET-MAD (159 atoms): 99 s on 16 vCPUs (AMD EPYC).", "r²SCAN+rVV10 relaxation of a slab, 5 runs (42 to 159 atoms): 62 to 264 s each on 16 vCPUs (AMD EPYC, Intel Xeon)."]}